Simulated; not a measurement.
{"formula": "AgBIF4", "space_group": "C2/m", "property": "Bader charges", "method": {"name": "r²SCAN+rVV10, with Bader's analysis of the density", "program": "our DFT code", "known_error": "In our tests on over 100 crystals, our DFT code's and VASP's mean charges of an element differed by 0.01 e in the median, and by about 0.3 e at most, in perchlorates, where our DFT code's match a calculation with all the electrons."}, "notes": ["A Bader charge is not an oxidation state: in a salt it's usually smaller, and in an alloy it also counts how the atoms share the space.", "Our own script averages the atoms' charges, and gives any maximum of the density on a bond between two like atoms of a non-metal or metalloid to those atoms.", "The values leave out spin–orbit coupling.", "The remaining notes are on the crystal's structure and ground state.", "With spin–orbit coupling a gap in r²SCAN+rVV10 is usually too narrow, so it needn't be nearer the real one than the gap without."], "caution": "The crystal's structure or ground state is in some doubt; see the notes after the results.", "values": {"mean_charges_e": {"Ag": 0.79, "B": 2.52, "I": 0.11, "F": -0.86}, "mean_basin_volumes_Å3": {"Ag": 18.7, "B": 1.0, "I": 36.7, "F": 14.3}}, "structure": {"cell": {"a": 10.348, "b": 7.334, "c": 6.049, "beta": 98.06}, "sites": [["Ag", "4i", 0.2203, 0, 0.1546], ["B", "4i", 0.3782, 0, 0.7553], ["I", "4i", 0.0353, 0, 0.7353], ["F", "4i", 0.3084, 0, 0.5388], ["F", "4i", 0.51, 0, 0.751], ["F", "8j", 0.1614, 0.3456, 0.1288]], "relaxed_in": "r²SCAN+rVV10", "starting_structure": "a calculated one from the Alexandria database"}, "ground_state": {"method": "r²SCAN+rVV10", "program": "our DFT code", "energy_above_hull_meV_per_atom": 38, "magnetic_order": "none"}, "notes_on_the_results": {"notes": ["The remaining notes are on the crystal's structure and ground state.", "In r²SCAN+rVV10, a gap as narrow as this crystal's is often half the real one, or less."]}, "run_times": {"this_property": ["Our DFT code, r²SCAN+rVV10 single point with Bader charges (14 atoms, 180 k-points): 14 s on 16 vCPUs (Intel Xeon)."]}}